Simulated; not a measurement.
{"formula": "C12H16B2CaO6", "space_group": "P-1", "property": "refractive index and optical absorption", "method": {"name": "r²SCAN+rVV10 by independent particles, moved to HSE06's gap, without excitons, local fields, phonons or spin–orbit coupling", "program": "dft", "known_error": "In our tests on 54 crystals with direct gaps over 1.2 eV, it missed the refractive index measured below the gap by 3% on average, while Abbe numbers were about a quarter too high, and absorption near the edge was often only half the measured."}, "notes": ["Local fields would lower the index and the absorption most for light polarised perpendicular to its chains.", "Coordinates of k are in the reciprocal axes of the conventional cell.", "The remaining notes are on the crystal's structure and ground state.", "The gap in r²SCAN+rVV10 is typically 20 to 30% too narrow, by our tests."], "caution": "The crystal's structure or ground state is in some doubt; see the notes after the results.", "structure": {"cell": {"a": 5.617, "b": 7.913, "c": 15.107, "alpha": 95.67, "beta": 93.29, "gamma": 91.17}, "sites": [["Ca", "2i", 0.0173, 0.2462, 0.4999], ["H", "2i", 0.021, 0.2517, 1.0005], ["H", "2i", 0.0711, 0.4958, 0.3471], ["H", "2i", 0.0818, 0.7624, 0.7409], ["H", "2i", 0.2265, 0.2396, 0.7318], ["H", "2i", 0.2301, 0.0013, 0.6351], ["H", "2i", 0.2123, 0.4882, 0.1183], ["H", "2i", 0.2522, 0.2034, 0.3196], ["H", "2i", 0.2006, 0.8522, 0.8959], ["H", "2i", 0.2953, 0.3418, 0.8891], ["H", "2i", 0.3245, 0.9421, 0.05], ["H", "2i", 0.3404, 0.5841, 0.2732], ["H", "2i", 0.397, 1.0414, 0.2078], ["H", "2i", 0.4699, 0.7444, 0.5869], ["H", "2i", 0.4076, 0.8044, 0.3873], ["H", "2i", 0.4464, 0.2745, 0.0305], ["H", "2i", 0.4891, 0.3773, 0.5366], ["B", "2i", 0.1373, 0.9721, 0.3555], ["B", "2i", 0.2804, 0.5296, 0.6168], ["C", "2i", 0.0095, 0.7935, 0.0694], ["C", "2i", 0.0901, 0.9109, 0.2515], ["C", "2i", 0.1037, 0.198, 0.7789], ["C", "2i", 0.1443, 0.2566, 0.8684], ["C", "2i", 0.2036, 0.9013, 0.0978], ["C", "2i", 0.2429, 0.9582, 0.1877], ["C", "2i", 0.2359, 0.7045, 0.7709], ["C", "2i", 0.3024, 0.756, 0.8597], ["C", "2i", 0.3608, 0.5823, 0.72], ["C", "2i", 0.3676, 0.4327, 0.1489], ["C", "2i", 0.4386, 0.4843, 0.2376], ["C", "2i", 0.4989, 0.3134, 0.0998], ["O", "2i", 0.0107, 0.5152, 0.5994], ["O", "2i", 0.0916, 0.0115, 0.5957], ["O", "2i", 0.2654, 0.143, 0.372], ["O", "2i", 0.2633, 0.8546, 0.4085], ["O", "2i", 0.3499, 0.6614, 0.5593], ["O", "2i", 0.3694, 0.3641, 0.5804]], "relaxed_in": "r²SCAN+rVV10", "starting_structure": "a measured one from the Crystallography Open Database"}, "values": {"refractive_index_at_long_wavelengths": 1.71, "electronic_permittivity": 2.94, "refractive_index_at_589_nm": 1.75, "refractive_index_at_589_nm_by_polarisation": {"at 13° from b": 1.65, "at 7° from a": 1.75, "at 22° from c": 1.85}, "birefringence_at_long_wavelengths": 0.175, "birefringence_at_589_nm": 0.196, "abbe_number": 28, "onset_of_direct_absorption_at_1_per_μm_eV": 5.19, "onset_above_band_gap_eV": 0.04, "onset_of_direct_absorption_at_10_per_μm_eV": 5.5, "direct_absorption_at_589_nm_per_μm": 0, "efficiency_of_an_ideal_solar_cell_0.5_μm_thick_by_direct_absorption_percent": 0.0}, "ground_state": {"method": "r²SCAN+rVV10", "program": "dft", "energy_above_hull_meV_per_atom": 151, "magnetic_order": "none"}, "notes_on_the_results": {"notes": ["Every transition is moved up by 0.78 eV, which makes the least direct gap 5.19 eV, as in HSE06. The band gap in HSE06 is 5.16 eV, and without phonons nothing is absorbed between the two.", "The transition across r²SCAN+rVV10's least direct gap, at the zone-boundary point k = (0, 0, 0.5), is weak: its Kane energy 2|p|²/m is 0.45 eV, as a mean over polarisations. That is summed over the 2 transitions within about 0.03 eV of the lowest. The first transition at that point whose mean Kane energy is 1 eV or more lies 0.09 eV higher.", "Some polarisation reaches 1 per μm at 5.19 eV, and at 5.39 eV all of them do, a spread of 0.19 eV. The first polarisation lies at 25° from a and the last at 37° from b, 81° apart.", "Up to 12 eV, the mean ε₂, smoothed by 0.1 eV, has a peak of 8.7 at 6.0 eV.", "The onsets share the error of HSE06's gap. In our tests on crystals other than halides to which it gave 4 to 6 eV, HSE06 missed 14 measured band gaps by 0.4 eV on average, nearly always too narrow, and 28 edges of absorption by as much, either way.", "The remaining notes are on the crystal's structure and ground state.", "The crystal's relaxation moved far from the starting structure.", "Its volume ends 7% smaller than in the measured structure from which it began. The calculation leaves out thermal and zero-point expansion."]}, "run_times": {"this_property": ["HSE06 single point with band energies (74 atoms, 8 k-points, bands at 6 k-points): 31 s on 32 vCPUs (AMD EPYC).", "r²SCAN+rVV10 single point with independent-particle optics (74 atoms, 30 k-points, 295 bands, k·p interpolation between the k-points): 71 s on 16 vCPUs (AMD EPYC).", "r²SCAN+rVV10 single point with independent-particle optics (74 atoms, 30 k-points, 1 k-point for the optics, 118 empty bands): 45 s on 16 vCPUs (AMD EPYC).", "Together these used 47 vCPU-minutes."]}}